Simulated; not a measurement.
{"formula": "C5H10ClN3", "space_group": "P2_1/c", "property": "effective masses", "method": {"name": "r²SCAN+rVV10 without spin–orbit coupling or phonons, as the bare bands' conductivity masses, averaged over each edge's carriers at 300 K", "program": "The DFT code and BoltzTraP2 26.3.1"}, "notes": ["A carrier's mass is the harmonic mean over directions.", "The distance to the next band is the least at one k-point, among the states within 0.1 eV of the edge.", "Coordinates of k are in the reciprocal axes of the conventional cell.", "The remaining notes are on the crystal's structure and ground state.", "In a crystal of molecules, the gap in r²SCAN+rVV10 was typically 35 to 45% narrower than by G₀W₀ in our tests."], "caution": "Some of these results are doubtful; see the notes after them.", "structure": {"cell": {"a": 4.503, "b": 9.112, "c": 17.648, "beta": 104.69}, "sites": [["C", "4e", 0.0627, 0.0507, 0.359], ["C", "4e", 0.1022, 0.2277, 0.4682], ["C", "4e", 0.11, 0.6303, 0.0921], ["C", "4e", 0.1179, 0.0932, 0.2892], ["C", "4e", 0.3438, 0.6175, 0.8258], ["H", "4e", 0.0445, 0.1877, 0.2526], ["H", "4e", 0.0795, 0.129, 0.0574], ["H", "4e", 0.1487, 0.7222, 0.9464], ["H", "4e", 0.2033, 0.1868, 0.9393], ["H", "4e", 0.226, 0.5515, 0.0626], ["H", "4e", 0.2463, 0.6369, 0.5135], ["H", "4e", 0.2873, 0.1641, 0.506], ["H", "4e", 0.2884, 0.6988, 0.1292], ["H", "4e", 0.373, 0.5159, 0.7193], ["H", "4e", 0.4736, 0.7169, 0.8249], ["N", "4e", 0.0686, 0.6993, 0.4805], ["N", "4e", 0.2061, 0.5819, 0.8814], ["N", "4e", 0.2954, 0.5147, 0.7693], ["Cl", "4e", 0.4946, 0.0122, 0.1112]], "relaxed_in": "r²SCAN+rVV10", "starting_structure": "a measured one from the Crystallography Open Database"}, "values": {"electron_mass_mₑ": 2.9, "electron_masses_by_direction_mₑ": {"at 2° from a": 1.6, "along b": 3.2, "at 2° from the normal to the ab plane": 13}, "electron_density_of_states_mass_mₑ": 3.4, "effective_density_of_conduction_states_at_300_K_per_cm3": 1.6e+20, "conduction_bottom_at": "Γ", "distance_to_the_next_conduction_band_eV": 0.0, "hole_mass_mₑ": 4.1, "hole_masses_by_direction_mₑ": {"along a": 1.5, "normal to the ab plane": 29, "along b": 37}, "hole_density_of_states_mass_mₑ": 6.1, "effective_density_of_valence_states_at_300_K_per_cm3": 3.8e+20, "valence_top_at": "zone-boundary point k = (0.5, 0, 0)", "distance_to_the_next_valence_band_eV": 0.0}, "ground_state": {"method": "r²SCAN+rVV10", "program": "dft", "energy_above_hull_meV_per_atom": 127, "magnetic_order": "none"}, "notes_on_the_results": {"on_the_method": {"known_error": "We have no test on crystals of molecules or on bands as narrow as its holes', whose masses depend strongly on the functional, and whose real carriers often hop as small polarons."}}, "run_times": {"this_property": ["r²SCAN+rVV10 single point with band energies, 5 runs (76 atoms, 16 k-points): from 12 s (bands at 28 k-points) to 63 s (bands at 320 k-points) on 16 vCPUs (AMD EPYC), summing to 3.3 min.", "BoltzTraP2, band interpolation and Boltzmann transport (76 atoms, 8 bands, 259 irreducible k-points): 3 s on 4 vCPUs (AMD EPYC).", "Together these used 52 vCPU-minutes."]}}